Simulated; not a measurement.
{"formula": "Er2Ni2Al", "space_group": "Immm", "property": "orbital make-up of the electronic states", "method": {"name": "r²SCAN, with Löwdin's projections of the states", "program": "our DFT code", "known_error": "In our tests on 61 crystals, our DFT code and VASP agreed within 0.05 eV on a centre and 1 point on a share nine times in ten, but another choice of orbitals often changes a share by 10 to 60% of itself, and typically moves a centre by 0.1 eV, or by 0.3 for an early metal's d and 0.7 for a metal's p."}, "notes": ["Our DFT code projects the states on free atoms' orbitals, made orthogonal by Löwdin's method, and our own script averages over energy, so counts and shares are approximate.", "A shell's centre is the mean energy of the middle 80% of its filled states, over all its element's atoms, and its marks are the means around their 10% and 90% points. Its count includes its share of the bonds, so a formally empty shell has one too.", "Energies are from the Fermi level, and states are counted down to −12 eV, or −17 for Er 5d and Al 3p. A shell may have gaps between its marks, so its centre is a mean and needn't be a level. Weight in a distant band can pull a mark far out, and the centre too.", "Densities of states are of both spins, and are converged to about 5%, except beside narrow peaks and in dips. Those at the Fermi level are averaged over about 0.1 eV, so beside a steep edge they take in its tail.", "The rest of the states lies in shells that aren't named, such as most elements' outer s, or in no orbital, as between the atoms. Most metals' empty p shells aren't projected on, so their neighbours' counts and shares take in part of that weight.", "The d shell of Er is wide enough to take in part of the neighbours' states, so its weight in the filled states and at the Fermi level can be too high.", "The remaining notes are on the crystal's structure and ground state.", "Er is calculated as trivalent, with its 4f electrons held in the core, so their moment and levels are left out. Its PAW file is pslibrary's, regenerated with an added f projector that was set by agreement with VASP."], "values": {"filled_shells": {"Er 5d": {"electrons_per_atom": 2.2, "centre_eV": -2.34, "lower_mark_eV": -4.9, "upper_mark_eV": -0.4}, "Ni 3d": {"electrons_per_atom": 8.9, "centre_eV": -2.08, "lower_mark_eV": -3.0, "upper_mark_eV": -1.1}, "Al 3p": {"electrons_per_atom": 2.5, "centre_eV": -2.63, "lower_mark_eV": -4.9, "upper_mark_eV": -0.3}}, "states_at_the_fermi_level_per_eV_per_atom": 0.54, "mean_states_per_eV_per_atom_in_ranges_from_the_fermi_level": {"−1.5 to 0 eV": 0.8, "−0.3 to 0 eV": 0.68, "0 to 0.3 eV": 0.62, "0 to 1.5 eV": 0.77}, "shares_at_the_fermi_level_percent": {"Er 5d": 36, "Ni 3d": 32, "Al 3p": 22, "the rest": 10}, "states_at_the_fermi_level_per_eV_per_atom_of_its_element": {"Er 5d": 0.49, "Ni 3d": 0.44, "Al 3p": 0.6}}, "structure": {"cell": {"a": 4.136, "b": 5.323, "c": 8.169}, "sites": [["Er", "4i", 0, 0, 0.2977], ["Ni", "4g", 0, 0.2668, 0], ["Al", "2b", 0, 0.5, 0.5]], "relaxed_in": "r²SCAN", "starting_structure": "a calculated one from the Materials Project"}, "ground_state": {"method": "r²SCAN", "program": "our DFT code", "energy_above_hull_meV_per_atom": 0, "magnetic_order_without_4f_moments": "none"}, "notes_on_the_results": {"notes": ["Within 1.5 eV of the Fermi level the density of states, per eV and atom and averaged over about 0.1 eV, is highest (1.56) at −1.40 eV. Within 1.5 eV of the Fermi level it is lowest (0.54) at −0.65 eV."]}, "run_times": {"this_property": ["Our DFT code, r²SCAN single point with density of states (5 atoms, 11×11×11 k-mesh, 20×20×20 k-mesh for the density of states): 26 s on 16 vCPUs (AMD EPYC)."]}}